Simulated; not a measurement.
{"formula": "KEu(SO4)F", "space_group": "P-1", "property": "effective masses", "method": {"name": "r²SCAN without spin–orbit coupling or phonons, as the bare bands' conductivity masses, averaged over each edge's carriers at 300 K", "program": "The DFT code and BoltzTraP2 26.3.1", "known_error": "We have no test on magnets or on bands as narrow as its holes', whose masses depend strongly on the functional, and whose real carriers often hop as small polarons."}, "notes": ["A carrier's mass is the harmonic mean over directions.", "The distance to the next band is the least at one k-point, among the states within 0.1 eV of the edge.", "A density-of-states mass is that of one band with both spins which would hold as many carriers.", "Spin–orbit coupling on its heavy atoms can change the masses markedly.", "The moments are held in their order, which a real crystal may have lost at 300 K. Another order, even of nearly the same energy, can halve or double a heavy mass.", "Values are capped at 50 mₑ. A heavier mass is only rough, and the interpolation's noise can make it far too light.", "r²SCAN puts europium's filled 4f states too high, so the holes here may be theirs where a real crystal's aren't.", "Coordinates of k are in the reciprocal axes of the conventional cell.", "The remaining notes are on the crystal's structure and ground state.", "r²SCAN can make the volume of a compound of divalent Eu 5% too small.", "r²SCAN puts europium's filled 4f states too high, so the real gap may be much wider than r²SCAN's.", "r²SCAN can choose the wrong magnetic order, or give one to a crystal that really has none."], "caution": "Some of these results are doubtful; see the notes after them.", "values": {"electron_mass_mₑ": 0.57, "electron_masses_by_direction_mₑ": {"at 8° from [101]": 0.55, "at 7° from [110]": 0.57, "at 5° from [1−1−1]": 0.58}, "electron_density_of_states_mass_mₑ": 0.35, "effective_density_of_conduction_states_at_300_K_per_cm3": 5.2e+18, "conduction_bottom_at": "Γ", "distance_to_the_next_conduction_band_of_its_spin_eV": 1.14, "distance_to_the_conduction_bottom_of_the_other_spin_eV": 0.21, "hole_mass_mₑ": "over 50", "hole_masses_by_direction_mₑ": {"at 5° from c": "over 50", "at 6° from a": "over 50", "at 2° from the normal to the ac plane": "over 50"}, "hole_density_of_states_mass_mₑ": 32, "effective_density_of_valence_states_at_300_K_per_cm3": 4.5e+21, "valence_top_at": "zone-boundary point k = (0, 0.5, 0)", "distance_to_the_next_valence_band_of_its_spin_eV": 0.0, "distance_to_the_valence_top_of_the_other_spin_eV": "over 3"}, "structure": {"cell": {"a": 5.265, "b": 7.218, "c": 7.518, "alpha": 111.96, "beta": 91.46, "gamma": 111.07}, "sites": [["K", "2i", 0.198, 0.3577, 0.1222], ["Eu", "2i", 0.4408, 0.9353, 0.7192], ["S", "2i", 0.1399, 0.3154, 0.63], ["O", "2i", 0.1604, 0.2273, 0.4217], ["O", "2i", 0.1589, 0.7679, 0.3529], ["O", "2i", 0.2498, 0.5567, 0.7147], ["O", "2i", 0.3003, 0.2508, 0.7428], ["F", "2i", 0.2486, 0.9857, 0.0062]], "relaxed_in": "r²SCAN", "starting_structure": "a calculated one from the Open Quantum Materials Database"}, "ground_state": {"method": "r²SCAN", "program": "dft", "energy_above_hull_meV_per_atom": 68, "magnetic_order": "ferromagnetic", "kind_of_order_is_decided_in_this_method": false}, "notes_on_the_results": {"notes": ["The valence band comes within 0.02 eV of its top at Γ too.", "Holes, whose edge lies at the zone-boundary point k = (0, 0.5, 0): 150 mₑ at 5° from c, 580 at 6° from a and 1300 at 2° from the normal to the ac plane, with a harmonic mean of 320. Their band comes within 0.02 eV of that edge at Γ, where the gap counts as direct. Their density-of-states mass, that of one band with both spins which would hold as many carriers as all their valleys do, is 31.9 mₑ. At the edge's own wavevector, the next band of its spin lies 0.04 eV lower. Among the states within 0.1 eV of the edge, that vertical distance falls to zero. The other spin's edge lies about 5.07 eV lower.", "The gap of these bands, 0.96 eV, is well under HSE06's, 3.15, so their edges may be other states than the real ones, or have other shapes.", "The remaining notes are on the crystal's structure and ground state.", "The magnetic order is undecided, since the lowest states are too close to rank with confidence.", "The gap depends on the order: in r²SCAN and on the same k-points, another state, with opposed spins and no net moment, has a gap that is 0.10 eV wider."]}, "run_times": {"this_property": ["r²SCAN single point with band energies, 6 runs (16 atoms, 192 k-points, spin-polarised): from 15 s (bands at 1 k-point) to 70 s (bands at 320 k-points) on 16 vCPUs, summing to 4.7 min.", "BoltzTraP2, band interpolation and Boltzmann transport (16 atoms, 16 bands, 425 irreducible k-points): 14 s on 4 vCPUs (Intel Xeon).", "Together these used 77 vCPU-minutes."]}}